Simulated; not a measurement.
{"material": "amorphous Si₃₆Al₃₅Ti₂₂P₇ oxide", "nominal_atomic_percent": {"Al": 12.24, "O": 65.03, "P": 2.45, "Si": 12.59, "Ti": 7.69}, "how_its_cells_were_made": "The learned potential PET-MAD-S 1.6 cooled 6 melts of about 100 atoms (starting temperature 3700 to 4000 K) at 81 to 89 K/ps, with its pressure corrected to DFT's, to 45% of their starting temperature, and then to 300 K in a few ps. VASP, in r²SCAN+rVV10 without spin, then relaxed each glass's atoms and volume at 0 K. Springs kept the hot anions from pairing. So fast a quench leaves more disorder than a real glass has, and the composition may really crystallise or unmix.", "cell": "Number 5 of 6. One cell's values scatter about the glass's.", "atoms_in_the_cell": {"Al": 13, "O": 67, "P": 3, "Si": 12, "Ti": 8}, "structure": {"method": "A learned potential's quench, last relaxed in r²SCAN+rVV10 by our DFT code.", "cubic_cell_side_angstrom": 10.912, "positions_angstrom": {"Al": [[7.62, 8.6, 1.39], [1.02, 5.36, 5.89], [8.95, 6.67, 5.02], [9.89, 5.1, 3.16], [0.58, 2.58, 4.3], [3.05, 3.05, 6.04], [8.86, 2.04, 4.1], [10.32, 8.91, 6.52], [3.53, 5.99, 7.28], [7.8, 4.23, 0.87], [6.84, 0.74, 8.93], [3.27, 7.14, 10.5], [1.33, 10.7, 3.0]], "O": [[2.15, 2.59, 8.89], [5.05, 6.4, 2.66], [9.43, 8.46, 4.97], [8.84, 6.45, 9.62], [10.51, 5.76, 4.98], [2.21, 10.84, 8.65], [8.23, 9.13, 10.76], [7.64, 6.59, 6.12], [9.49, 0.28, 0.42], [6.83, 2.45, 8.84], [3.04, 6.1, 9.0], [6.58, 9.84, 2.09], [0.76, 5.08, 7.63], [6.52, 3.6, 6.53], [4.54, 5.62, 0.23], [8.28, 10.61, 4.28], [10.88, 7.67, 1.57], [8.68, 2.14, 7.04], [5.48, 1.4, 2.19], [9.46, 4.77, 1.33], [0.2, 1.47, 7.74], [4.62, 8.03, 0.35], [8.62, 1.38, 2.49], [7.12, 2.19, 4.44], [2.54, 1.41, 6.52], [10.25, 1.57, 5.22], [3.53, 0.12, 10.9], [1.55, 1.46, 3.45], [9.65, 10.45, 6.79], [5.86, 0.26, 7.54], [7.05, 4.87, 10.33], [5.38, 10.83, 4.42], [6.18, 0.42, 10.48], [10.77, 2.45, 1.05], [0.55, 7.11, 9.85], [3.94, 4.09, 2.26], [10.0, 3.39, 3.69], [10.15, 7.42, 7.34], [2.26, 6.98, 1.03], [8.23, 2.65, 0.28], [1.26, 10.0, 1.38], [4.49, 2.27, 5.28], [8.47, 0.02, 9.06], [1.59, 3.73, 5.23], [0.71, 5.29, 2.43], [2.4, 8.72, 10.09], [8.29, 4.56, 8.16], [6.58, 6.41, 8.51], [5.45, 4.43, 4.41], [6.37, 8.67, 7.14], [3.27, 4.26, 7.27], [8.51, 6.05, 3.5], [10.69, 10.17, 3.69], [1.09, 9.01, 6.02], [0.1, 4.46, 9.85], [1.72, 7.52, 3.63], [2.25, 4.3, 0.12], [8.88, 8.81, 2.6], [2.34, 6.58, 6.05], [6.57, 4.25, 2.06], [4.49, 2.93, 10.82], [3.96, 9.65, 6.29], [2.7, 10.06, 4.07], [6.96, 7.06, 1.05], [4.43, 9.41, 8.83], [10.5, 9.58, 9.86], [4.93, 6.63, 6.57]], "P": [[9.15, 10.19, 10.2], [7.68, 5.59, 9.19], [9.3, 9.57, 3.82]], "Si": [[3.21, 10.05, 9.67], [6.41, 7.06, 6.98], [5.94, 3.07, 5.13], [5.37, 6.85, 1.11], [9.27, 1.75, 1.05], [1.21, 6.85, 2.22], [5.31, 4.8, 2.86], [3.81, 4.18, 0.65], [9.9, 1.1, 6.77], [1.78, 1.3, 7.99], [7.57, 3.14, 7.66], [5.19, 9.72, 7.43]], "Ti": [[3.83, 0.21, 5.11], [2.37, 8.33, 5.12], [10.52, 6.3, 8.73], [0.76, 8.7, 0.26], [6.64, 0.34, 3.09], [0.23, 4.19, 0.71], [1.92, 4.38, 9.02], [4.93, 1.22, 0.46]]}}, "density": {"method": "The volume that VASP's r²SCAN+rVV10 gave after the learned potential's quench.", "known_error": "It was 4% from the measured density (root mean square) in 45 oxide glasses and dense films.", "g_per_cm3": 2.86}, "thermal_conductivity": {"method": "Calculated by the harmonic theory of Allen and Feldman, in r²SCAN+rVV10 without spin, by our plane-wave PAW DFT code. That relaxed the cell's atoms again at its volume, to 0.003 eV/Å, and found its force constants by perturbation theory, at 500 eV and Γ. They were interpolated to 4×4×4 wavevectors, with the long-ranged forces of the Born charges. A mode's diffusivity sums its couplings to the others by the heat flux, and we gave that sum's delta function a Gaussian's standard deviation of 1.4 meV, which is four spacings of the lower half of the modes. The modes have Bose–Einstein statistics, and the structure is frozen at every temperature. Anharmonicity, the long free paths of sound waves, any electrons' heat and a film's interfaces are left out.", "known_error": "It usually reads low, and it failed its check on films. For about 55 bulk oxide glasses at room temperature, it gave a median 0.8 of the measured value, and 0.65 to 1.1 for eight in ten. About a quarter of those were measured as diffusivities, which we multiplied by our own heat capacities. For 19 oxide and nitride films the median was 0.8 too, but that range was 0.5 to 1.6, and it predicted the changes between one laboratory's films no better than assuming none. In–Zn and In–Ga–Zn oxides read 0.45 to 0.75, and no oxide of Hf or Zr could be checked. Other temperatures are nearly unchecked, and the cold values can be much lower still, as Si₃N₄'s was at 100 K.", "cautions": ["Some of these results are doubtful; see the notes after them."], "at_300_k_w_per_m_k": 0.98, "along_x_y_and_z_at_300_k_w_per_m_k": [0.94, 1.02, 0.977], "by_temperature_w_per_m_k": {"100 K": 0.485, "150 K": 0.678, "200 K": 0.812, "250 K": 0.909, "300 K": 0.98, "400 K": 1.08, "500 K": 1.13, "600 K": 1.17}, "notes_on_the_results": {"cautions": ["In this cell, some interpolated modes away from Γ are imaginary, and are left out.", "In this cell, halving or doubling the Gaussian changes the value at 100 K by 10%."]}}, "dielectric_response": {"method": "Perturbation theory in r²SCAN+rVV10 by our DFT code, on a shifted 2×2×2 mesh, with the ions' part from the harmonic modes at Γ. One soft mode can dominate that part in a cell.", "known_error": "These weren't themselves checked against measurements. In 356 oxide cells both constants were a median 2% above those of a method in VASP, whose static constant erred by about 25% against measured oxides. That one was 1.6 to 1.8 times too high for five of nine films with much La or Zr, and only 0.4 to 0.6 of the four highest measured constants, those of Nb₂O₅, SrTa₂O₆, LaLuO₃ and a bismuth borate.", "electronic_dielectric_constant": 2.91, "static_dielectric_constant": 8.5, "mean_born_charges_e": {"Al": 2.85, "O": -1.82, "P": 3.72, "Si": 3.41, "Ti": 4.11}}, "run_times": ["r²SCAN+rVV10 relaxation, perturbation theory with a field and Allen–Feldman sums in our DFT code (103 atoms): 433 s on 16 vCPUs (AMD EPYC)."]}